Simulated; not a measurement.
{"formula": "ZrFe6Ge6", "space_group": "Immm", "property": "Bader charges", "method": {"name": "r²SCAN, with Bader's analysis of the density", "program": "our DFT code", "known_error": "In our tests on over 100 crystals, our DFT code's and VASP's mean charges of an element differed by 0.01 e in the median, and by about 0.3 e at most, in perchlorates, where our DFT code's match a calculation with all the electrons."}, "notes": ["Sites are numbered by element in the order of the structure's list, and are given only where an element's atoms differ by 0.05 e or more.", "A Bader charge is not an oxidation state: in a salt it's usually smaller, and in an alloy it also counts how the atoms share the space.", "Our own script averages the atoms' charges, and gives any maximum of the density on a bond between two like atoms of a non-metal or metalloid to those atoms.", "Electrons between the atoms, as in an electride, count as an atom's unless the density has a maximum there.", "The remaining notes are on the crystal's structure and ground state.", "r²SCAN puts the magnetic metals Cr, Fe and Co too low in energy beside many of their compounds, so one that has been made can seem unstable, most of all where that element is among its competing phases.", "r²SCAN can give a metal moments that are too large, or that the real one lacks, and can choose the wrong order."], "caution": "The crystal's structure or ground state is in some doubt; see the notes after the results.", "structure": {"cell": {"a": 5.084, "b": 8.09, "c": 8.792}, "sites": [["Zr", "2a", 0, 0, 0], ["Fe", "4h", 0, 0.2455, 0.5], ["Fe", "8k", 0.25, 0.25, 0.25], ["Ge", "4g", 0, 0.3419, 0], ["Ge", "4i", 0, 0, 0.3305], ["Ge", "4j", 0.5, 0, 0.1618]], "relaxed_in": "r²SCAN", "starting_structure": "a calculated one from the Alexandria database"}, "values": {"mean_charges_e": {"Zr": 1.52, "Fe": 0.15, "Ge": -0.41}, "charges_of_unlike_sites_e": {"Ge1": -0.36, "Ge2": -0.33, "Ge3": -0.52}, "mean_basin_volumes_Å3": {"Zr": 14.0, "Fe": 11.4, "Ge": 16.4}}, "ground_state": {"method": "r²SCAN", "program": "our DFT code", "energy_above_hull_meV_per_atom": 17, "magnetic_order": "antiferromagnetic"}, "notes_on_the_results": {"notes": ["The remaining notes are on the crystal's structure and ground state.", "The crystal lies 17 meV per atom above another structure of this formula, one from the Materials Project in space group P6/mmm."]}, "run_times": {"this_property": ["Our DFT code, r²SCAN single point with Bader charges (26 atoms, 250 k-points, spin-polarised): 81 s on 16 vCPUs (AMD EPYC)."]}}